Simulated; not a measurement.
{"formula": "CaNi5Ge3", "space_group": "P4/mbm", "property": "surface energy and work function", "of": {"face": "(1 0 1)", "terminations": ["half a plane of Ni, with 2 Ni at 0.41 Å and NiGe2 at 0.91 Å beneath it as cut", "half a plane of Ni, with 2 Ni at 0.41 Å and NiGe2 at 0.91 Å beneath it as cut"]}, "method": {"name": "r²SCAN on a slab", "program": "dft", "known_error": "In our r²SCAN tests, work functions were 0.2 eV too low on average and up to 0.7 (37 faces of 16 crystals), and five elements' mean surface energies within 21% of measurement; compounds' are untested."}, "notes": ["The slab has no spin, so any moment that Ni would take up at the face is left out.", "The surface stress is rough: in our test on one face of a metal, it went from 0.8 to 1.9 N/m with the mesh and the thickness.", "The cut leaves half of one plane on each side, and a face that ends in a whole plane can have very different values.", "The cut breaks 17.8 Ni–Ni (2.42 to 2.82 Å), 14.4 Ni–Ge (2.34 to 2.86 Å), 13.3 Ca–Ni (3.10 to 3.34 Å), 8.9 Ca–Ge (3.12 to 3.16 Å) and 2.2 Ge–Ge (2.57 to 2.66 Å) bonds per nm², for the two new faces together.", "The slab's two sides end in the same planes, but their atoms may lie differently, so its energy and stress are their means, and any pair of numbers has one for each.", "The slab is bare and stoichiometric. A learned potential (PET-OMat) chose its cut and starting positions, from which r²SCAN relaxed it, with its middle held. A reconstruction may have been missed, and no other thickness was tried."], "values": {"mean_surface_energy_J_per_m2": 1.51, "work_function_eV": [4.1, 4.11], "mean_tensile_surface_stress_averaged_over_directions_N_per_m": 1.0, "outer_atoms_move_out_from_slab_middle_A": [{"Ni": -0.23}, {"Ni": -0.21}]}, "structure": {"cell": {"a": 8.046, "c": 7.77}, "sites": [["Ca", "4g", 0.2485, 0.7485, 0], ["Ni", "2b", 0, 0, 0.5], ["Ni", "2c", 0, 0.5, 0.5], ["Ni", "16l", 0.0253, 0.2462, 0.3234], ["Ge", "4e", 0, 0, 0.1651], ["Ge", "4f", 0, 0.5, 0.1712], ["Ge", "4h", 0.2261, 0.7261, 0.5]], "relaxed_in": "r²SCAN", "starting_structure": "a calculated one from the Materials Cloud three-dimensional crystals database, as copied in the data set Massive Atomic Diversity", "slab": {"atoms": 72, "thickness_A": 11.2, "surface_cell": {"a": 8.05, "b": 11.19, "gamma": 90.0}}}, "ground_state": {"method": "r²SCAN", "program": "dft", "energy_above_hull_meV_per_atom": 0, "magnetic_order": "none"}, "notes_on_the_results": {"notes": ["Another cut of this face gives 1.51 J/m², as the mean of its two sides."]}, "run_times": {"this_property": ["The learned potential PET-OMat, first guess at the structure, which DFT may not use (36 atoms): 11 s on 4 vCPUs (Intel Xeon).", "The learned potential PET-OMat, screening and relaxations of candidate slabs, 3 runs (at most 112 atoms): from 85 s (1 face) to 4.2 min (8 faces) on 16 vCPUs (AMD EPYC), summing to 7.6 min.", "r²SCAN relaxation in a fixed cell, 5 runs (72 atoms, cell with vacuum): from 59 s (25 k-points, 4 steps) to 7.7 min (20 k-points, 5 steps) on 16 vCPUs, summing to 16 min.", "r²SCAN single point, 8 runs: from 48 s (36 atoms, 441 k-points) to 5.4 min (72 atoms, 35 k-points, cell with vacuum) on 16 vCPUs, summing to 19 min.", "Together these used 11 vCPU-hours.", "These runs were for 5 cuts of its faces together."]}}